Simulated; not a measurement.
{"formula": "Nb3Cl8", "space_group": "P-3m1", "property": "a calculation that gave no result", "of": {"calculation": "the phonons' Boltzmann equation", "settings": {"functional": "r2SCAN", "temperature": 300, "grain": 100}}, "method": {"name": "the phonons' Boltzmann equation, for the crystal as relaxed in r²SCAN+rVV10", "program": "dft"}, "notes": ["The remaining notes are on the crystal's structure and ground state.", "r²SCAN+rVV10 can choose the wrong magnetic order, or give one to a crystal that really has none."], "caution": "The crystal's structure or ground state is in some doubt; see the notes after the results.", "structure": {"cell": {"a": 6.74, "c": 12.266}, "sites": [["Nb", "6i", 0.4714, 0.5286, 0.2465], ["Cl", "2d", "1/3", "2/3", 0.0971], ["Cl", "2d", "1/3", "2/3", 0.6437], ["Cl", "6i", 0.1643, 0.8357, 0.8636], ["Cl", "6i", 0.168, 0.832, 0.3804]], "relaxed_in": "r²SCAN+rVV10", "starting_structure": "a calculated one from the Materials Project"}, "ground_state": {"method": "r²SCAN+rVV10", "program": "dft", "energy_above_hull_meV_per_atom": 0, "magnetic_order": "antiferromagnetic", "kind_of_order_is_decided_in_this_method": false}, "notes_on_the_results": {"notes": ["The conductivity isn't settled, since in 2 of the first 2 pairs of displaced supercells the electrons settled with other magnetic moments than the crystal's at rest.", "The remaining notes are on the crystal's structure and ground state.", "The magnetic order is undecided, since the lowest states are too close to rank with confidence.", "The gap depends on the order: in r²SCAN+rVV10 and on the same k-points, another state, with a net moment of 1.0 μB per formula unit, has a gap that is 0.12 eV narrower.", "In r²SCAN+rVV10, a gap as narrow as this crystal's is often half the real one, or less."]}, "run_times": {"this_calculation": ["Drawing of randomly displaced supercells: 2 s on 4 vCPUs (AMD EPYC).", "r²SCAN+rVV10 single point, 4 runs (spin-polarised): from 29 s (66 atoms, 6 k-points) to 60 s (110 atoms, 4 k-points) on 16 vCPUs (AMD EPYC), summing to 2.6 min.", "Together these used 42 vCPU-minutes."]}}